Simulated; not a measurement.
{"step": "CH2NH* → CH2* + NH*", "face": "C54-TiSi₂(111)", "about": "Part of a network of reactions for the thermal atomic layer deposition of TiSi2 on itself. The slab was cut from the crystal at rev-vdW-DF2's lattice (a = 4.805, b = 8.267, c = 8.541 Å), and is 6.9 Å thick, with its lowest 42% of atoms held and Si outermost. In rev-vdW-DF2 it had the lowest surface energy of 26 endings of 9 low-index faces that aren't polar, each in its smallest cell, at chemical potentials midway between those of the film's equilibria with its two neighbouring solids. In rev-vdW-DF2's tests of this slab with Cl, CO and an adatom, a finer k-mesh than the energies' moved an energy of adsorption by up to 0.01 eV (1.1%), a wider cell (where the site was the same) by 0.006 eV (0.5%), and more held layers by 0.04 eV (3.5%), where the percentages are of those energies' mean size. The film is taken to be this form of the crystal, though it may grow in another, or be amorphous.", "method": "Plane-wave PAW DFT in our DFT code. rev-vdW-DF2 made the structures and vibrations, from starts that learned potentials proposed, and r²SCAN+rVV10, optB88-vdW and RPBE are single points on those structures. optB88-vdW is close kin to rev-vdW-DF2, so their agreement shows little, and RPBE has no dispersion, so it binds large fragments too weakly. A star marks what is adsorbed. Each fragment is alone in its cell on a clean face, where a film that grows is crowded and rough. Energies are electronic, with no zero-point energy unless they say so. The slab is Ti24Si48, with its lowest 30 atoms held, in a cell of 1.36 nm² by 22.5 Å, with a dipole correction. Its k-mesh is 2×2 shifted for structures and 3×3 for energies, which are extrapolated from a Gaussian smearing of 0.2 eV. Each energy had a search for lower electronic states. rev-vdW-DF2's also tested for a magnet, and the other methods have spin only where it found one. Wavenumbers are with the slab held still, so by the reduced mass the stretch of a bond to one of its atoms is too low, by up to about half where that atom is much the lighter. Reactants and products are each at their lowest found, and apart, from runs that aren't among those timed here. Free molecules and solids were relaxed in rev-vdW-DF2 too, in cells and meshes of their own, and each method has one cutoff for them and the slab. Atoms count as bonded within 1.22 times the sum of their covalent radii plus 0.1 Å, and hollows of different stacking aren't told apart.", "search": "The learned potential PET-MAD began 18 scans and 40 guesses with the bonds half made, and refined the lowest, which it also tried at 24 other places. Another learned potential climbed from 32 copies of the lowest tops. DFT tried 2 of the lowest paths, and a lower one may exist. Moves between sites and conformers are taken to be faster than the step. One calculator jumped between all these structures, which is the likely cause of any warning on its trajectory's energy.", "known_errors": ["Against 15 barriers of small molecules on Ru, Rh, Ir and NiAl, derived from measurements (three are those of functionals that match molecular beams, one of them RPBE), the mean absolute error was 0.41 eV (46% of the mean size) in rev-vdW-DF2, 0.50 (55%) in r²SCAN+rVV10, 0.35 (39%) in optB88-vdW and 0.16 (18%) in RPBE. On average rev-vdW-DF2 put the 7 from the gas 0.56 eV (77%) too low, the 5 splittings on the surface 0.29 eV (31%) too low and the 3 recombinations 0.28 eV (22%) too high. In rev-vdW-DF2, 29 differences between them of over 0.2 eV (0.87 on average) were 58% off, and 86% had the right sign. So rev-vdW-DF2 missed our pass mark (0.2 eV and 25%, with differences under 50% off and 85% right in sign). RPBE met it. Trends between faces are barely tested. No measured case had a halogen, a precursor or a large ligand, or was on Mo or a silicide.", "A random 162 steps were searched again on PET-MAD alone, about three times as hard and from another seed. In rev-vdW-DF2 its top was over 0.1 eV lower (about 14% of a typical barrier) in 24, and that much higher in 11. Only 10 of the lower ones were converged saddles that lead to the products, and those were at most 0.5 eV lower.", "As a test of the program alone, VASP made r²SCAN+rVV10 single points on the same structures for 1099 steps of smaller fragments without spin. Its barriers differed from our DFT code's by a mean 0.004 eV (0.6% of their mean size), and by at most 0.03."], "outcome": "The top is a saddle that was converged on DFT's forces, with a negative curvature along its mode. DFT relaxations from its two sides gave the structures before and after it. Those could stop at 0.05 eV/Å, so either may be a shelf and no true minimum.", "top_above_the_reactants_eV": {"rev-vdW-DF2": 1.21, "r²SCAN+rVV10": 1.32, "optB88-vdW": 1.14, "RPBE": 1.25, "range": "0.18 eV, 15% of their mean size (0.18 eV without RPBE)"}, "top_above_the_free_molecule_eV": {"rev-vdW-DF2": -0.56, "r²SCAN+rVV10": -0.62, "optB88-vdW": -0.57, "RPBE": 0.27, "range": "0.89 eV, 176% of their mean size (0.06 eV without RPBE)", "signs": "differ, but only by RPBE's"}, "reaction_energy_eV": {"rev-vdW-DF2": -0.25, "r²SCAN+rVV10": -0.22, "optB88-vdW": -0.27, "RPBE": -0.12, "range": "0.15 eV, 70% of their mean size (0.05 eV without RPBE)", "signs": "agree"}, "rates": {"about": "By transition-state theory, at kT/h over the highest in free energy of the top and the two sides, with no tunnelling, diffusion or count of equivalent paths. Where two fragments meet, a constant is per site, and is to be multiplied by both coverages. The adsorbate's atoms vibrate harmonically on a rigid slab, with imaginary modes and those under 50 cm⁻¹ raised to that, which understates the entropy of what is loosely bound.", "°C": [200, 300, 400], "forward": {"rev-vdW-DF2_zero_point_change_to_the_top_eV": -0.12, "rev-vdW-DF2_prefactor_over_the_top_at_300_°C_per_s": "1.4e+13", "log10_rate_constant_per_s": {"rev-vdW-DF2": [1.4, 3.5, 5.0], "r²SCAN+rVV10": [0.2, 2.6, 4.2], "optB88-vdW": [2.1, 4.1, 5.6], "RPBE": [1.0, 3.2, 4.8], "range": [1.9, 1.5, 1.4], "range_without_RPBE": [1.9, 1.5, 1.4]}}, "backward": {"rev-vdW-DF2_zero_point_change_to_the_top_eV": -0.03, "rev-vdW-DF2_prefactor_over_the_top_at_300_°C_per_s": "1.9e+13", "log10_rate_constant_per_s": {"rev-vdW-DF2": [-2.1, 0.7, 2.6], "r²SCAN+rVV10": [-2.9, 0.0, 2.0], "optB88-vdW": [-1.5, 1.1, 3.0], "RPBE": [-1.1, 1.5, 3.3], "range": [1.8, 1.5, 1.3], "range_without_RPBE": [1.4, 1.1, 1.0]}}, "from_the_gas": {"about": "Of an ideal gas that is trapped at every collision, and then either leaves or takes this step, on 15 sites a nm².", "collisions_per_site_and_s_at_10_Pa": [15000.0, 14000.0, 13000.0], "log10_chance_per_collision": {"rev-vdW-DF2": [0.0, -0.1, -0.3], "r²SCAN+rVV10": [0.0, 0.0, -0.1], "optB88-vdW": [0.0, -0.1, -0.3], "RPBE": [-7.2, -6.6, -6.2], "range": [7.2, 6.6, 6.1], "range_without_RPBE": [0.0, 0.1, 0.2]}}}, "in_rev-vdW-DF2": {"apart": {"CH2NH*": "C to 1 Si and 1 Ti; N to 1 Si and 1 Ti", "CH2*": "C to 2 Si and 1 Ti; H to 1 Ti", "NH*": "N to 2 Si and 1 Ti"}, "along_the_path": {"before": {"eV_against_the_top_on_the_structures_mesh": -1.22, "parting_C1–N4_Å": 1.47, "bonded": "C to 1 Si and 1 Ti; N to 1 Si and 1 Ti"}, "top": {"eV_against_the_top_on_the_structures_mesh": 0.0, "parting_C1–N4_Å": 2.26, "bonded": "C to 1 Si and 1 Ti; N to 1 Si and 1 Ti"}, "after": {"eV_against_the_top_on_the_structures_mesh": -0.97, "parting_C1–N4_Å": 3.0, "bonded": "C to 2 Si and 1 Ti; N to 1 Si and 1 Ti"}}, "at_the_top": {"bonds_to_the_slab_Å": {"C1–Si(s)": [1.86], "C1–Ti(s)": [2.58], "N4–Si(s)": [1.73], "N4–Ti(s)": [2.01]}, "own_bonds_Å": {"C1–H2": 1.1, "C1–H3": 1.09, "N4–H5": 1.02}, "bader_charge_e": -1.83, "bader_charges_e": {"C1": -0.79, "H2": 0.05, "H3": 0.04, "N4": -1.52, "H5": 0.4}, "work_function_eV": {"clean": 4.68, "with_it": 4.35}, "d_band_centre_of_the_bonded_atoms_when_clean_eV": 1.13, "largest_move_of_a_slab_atom_Å": 0.47, "wavenumbers_cm-1": "312i 167 198 425 461 540 623 633 693 798 831 1329 2994 3087 3431", "structure_Å": "C1 0.00 0.00 1.16; H2 -0.39 -0.80 1.81; H3 0.33 0.88 1.72; N4 -2.21 0.35 0.83; H5 -2.59 0.83 1.65; Ti(s) -1.28 0.97 -0.85; Si(s) 0.69 -0.57 -0.47; Si(s) -2.78 -1.11 0.11"}}, "notes": ["No barrier was sought between the gas and its adsorbed state."], "run_times": ["a search for a fragment's poses with the learned potential PET-MAD (77 atoms): 188 s on 16 vCPUs (AMD EPYC).", "a search for a step's saddles with the learned potential PET-MAD (77 atoms): 309 s on 16 vCPUs (AMD EPYC).", "rev-vdW-DF2 search for a saddle and its ends in our DFT code, with the learned potential PET-MAD choosing the steps (77 atoms): 592 s on 16 vCPUs (AMD EPYC).", "rev-vdW-DF2 relaxation of a slab in our DFT code (72 atoms): 25 s on 16 vCPUs (AMD EPYC).", "rev-vdW-DF2 single point on a slab in our DFT code, with a search for lower electronic states, 3 runs (72 to 77 atoms): 15 to 315 s each on 16 vCPUs (AMD EPYC).", "r²SCAN+rVV10 single point on a slab in our DFT code, with a search for lower electronic states, 2 runs (72 to 77 atoms): 68 to 136 s each on 16 vCPUs (AMD EPYC).", "optB88-vdW single point on a slab in our DFT code, with a search for lower electronic states, 2 runs (72 to 77 atoms): 23 to 51 s each on 16 vCPUs (AMD EPYC).", "RPBE single point on a slab in our DFT code, with a search for lower electronic states, 2 runs (72 to 77 atoms): 31 to 40 s each on 16 vCPUs (AMD EPYC).", "searches for saddles and their ends with a learned potential, and not DFT (77 atoms): 26 s on one shared H100.", "rev-vdW-DF2 force constants of an adsorbate by finite differences in our DFT code (77 atoms): 395 s on 16 vCPUs (AMD EPYC)."]}